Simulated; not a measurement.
{"formula": "RuHBr4", "space_group": "C2/c", "property": "band gap", "method": {"name": "HSE06, without phonons or spin–orbit coupling", "program": "dft", "known_error": "In our one test on a magnet of a 4d or 5d metal HSE06's gap was about 2 eV wider than the measured one, and in 44 magnetic insulators of 3d metals it missed by 0.7 eV on average."}, "notes": ["Whether the gap is direct is judged in the zone of the magnetic cell, which is twice as large as the crystal's primitive cell and folds its bands.", "An atomic sphere holds only a third to three quarters of a 4d or 5d ion's spin.", "The remaining notes are on the crystal's structure and ground state.", "r²SCAN+rVV10 can choose the wrong magnetic order, or give one to a crystal that really has none."], "caution": "The crystal's structure or ground state is in some doubt; see the notes after the results.", "values": {"band_gap_eV": 1.82, "gap_type": "indirect", "least_direct_gap_eV": 1.87, "sizes_of_the_largest_moments_within_atomic_spheres_μB": {"Ru": 0.77}}, "structure": {"cell": {"a": 5.819, "b": 17.64, "c": 6.468, "beta": 93.21}, "sites": [["Ru", "4e", 0, 0.0508, 0.25], ["H", "4e", 0, 0.6496, 0.25], ["Br", "8f", 0.2361, 0.0476, 0.5886], ["Br", "8f", 0.2458, 0.1531, 0.1045]], "relaxed_in": "r²SCAN+rVV10", "starting_structure": "a calculated one from the Alexandria database"}, "ground_state": {"method": "r²SCAN+rVV10", "program": "dft", "energy_above_hull_meV_per_atom": 46, "band_gap_eV": 0.59, "magnetic_order": "antiferromagnetic", "kind_of_order_is_decided_in_this_method": false}, "notes_on_the_results": {"notes": ["The remaining notes are on the crystal's structure and ground state.", "The magnetic order is undecided, since the lowest states are too close to rank with confidence.", "The gap depends on the order: in r²SCAN+rVV10 and on the same k-points, another state, with a net moment of 1.0 μB per formula unit, has a gap that is 0.15 eV narrower.", "The ground state leaves out spin–orbit coupling, which is strong on Ru, and can change or remove the moments, and with them the order and any gap."]}, "run_times": {"this_property": ["HSE06 single point with band energies (24 atoms, 18 k-points, bands at 10 k-points, spin-polarised): 54 s on 32 vCPUs (Intel Xeon)."]}}